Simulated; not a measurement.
{"formula": "La2NiCuSi4", "space_group": "Amm2", "property": "relaxed structure and formation energy", "method": {"name": "r²SCAN", "program": "dft", "known_error": "On alloys and other crystals with few anions or none in our tests, it missed measured formation enthalpies by 0.05 eV per atom and volumes by 1.5% on average. Its competing phases and elements may have used any of our builds. Put on one zero, their energies agreed within 0.13 meV per atom in nine of ten, but about one magnetic run in fifty ended in another state."}, "notes": ["A learned potential took the relaxation's first steps, and DFT finished it. No distortion of lower symmetry was looked for, except any that an order of spins or orbitals brings, so the crystal may be unstable against one.", "The hull is built from a list of measured and predicted phases of these elements, in the same method. Most of those were relaxed by a learned potential and then loosely by DFT, which in a few left the potential's cell as it was.", "In our tests the cohesive energies of 22 transition metals missed by 0.4 eV per atom on average, and a compound carries its elements' errors in proportion.", "The states at the Fermi level are averaged over about 0.1 eV.", "A label such as La1 counts that element's sites, in the structure's order.", "The formation energy is relative to double hcp La, ferromagnetic fcc Ni, fcc Cu and diamond Si.", "Our list of phases has no other structure of this formula, so none was compared."], "structure": {"cell": {"a": 4.107, "b": 4.252, "c": 16.795}, "sites": [["La", "2a", 0, 0, 0], ["La", "2b", 0.5, 0, 0.2133], ["Ni", "2a", 0, 0, 0.7923], ["Cu", "2b", 0.5, 0, 0.4311], ["Si", "2a", 0, 0, 0.3555], ["Si", "2a", 0, 0, 0.6513], ["Si", "2b", 0.5, 0, 0.573], ["Si", "2b", 0.5, 0, 0.8565]], "relaxed_in": "r²SCAN", "before_relaxation": {"source": "a calculated one from the Open Quantum Materials Database", "space_group": "Amm2", "cell": {"a": 4.115, "b": 4.241, "c": 16.791}, "sites": [["La", "2a", 0, 0, 0], ["La", "2b", 0.5, 0, 0.2124], ["Ni", "2a", 0, 0, 0.7909], ["Cu", "2b", 0.5, 0, 0.4311], ["Si", "2a", 0, 0, 0.3546], ["Si", "2a", 0, 0, 0.6504], ["Si", "2b", 0.5, 0, 0.5727], ["Si", "2b", 0.5, 0, 0.8561]]}}, "values": {"formation_energy_eV_per_atom": -0.748, "energy_above_hull_meV_per_atom": 1, "cohesive_energy_eV_per_atom": 5.13, "band_gap_eV": 0.0, "states_at_fermi_level_per_eV_per_atom": 0.25, "unenhanced_sommerfeld_coefficient_mJ_per_K2_per_mol_of_atoms": 0.59, "density_g_per_cm3": 5.8, "volume_Å3_per_atom": 18.33, "magnetic_order": "none", "dimensions_of_bonding": 3, "is_polar": true, "nearest_neighbours_Å": {"Ni–Si": 2.32, "Cu–Si": 2.38, "La–Si": 3.13}, "neighbours": {"La1": "10 Si at 3.17 to 3.31 Å and 4 Cu at 3.17 Å", "La2": "10 Si at 3.13 to 3.21 Å and 4 Ni at 3.24 Å", "Ni": "5 Si (2 at 2.32, 1 at 2.37 and 2 at 2.38 Å) and 4 La at 3.24 Å", "Cu": "5 Si (1 at 2.38, 2 at 2.41 and 2 at 2.47 Å) and 4 La at 3.17 Å", "Si1 and Si4": "2 Ni at 2.32 to 2.38 Å, 2 Cu at 2.41 to 2.47 Å, 4 Si at 2.96 Å and 4 La at 3.15 to 3.23 Å", "Si2": "1 Ni at 2.37 Å, 2 Si at 2.44 Å and 6 La (4 at 3.13 and 2 at 3.31 Å)", "Si3": "1 Cu at 2.38 Å, 2 Si at 2.44 Å and 6 La (2 at 3.17 and 4 at 3.20 Å)"}, "shortest_distances_of_other_pairs_Å": {"Ni–Cu": 3.76}, "lowest_mixture_of_other_formulas": [{"formula": "La2CuSi3", "space_group": "Fmmm", "share_of_atoms": 0.375, "formation_energy_eV_per_atom": -0.811, "structure_is_from": "Alexandria"}, {"formula": "La2Ni3Si6", "space_group": "Cmmm", "share_of_atoms": 0.344, "formation_energy_eV_per_atom": -0.712, "structure_is_by_analogy": true}, {"formula": "LaCu2Si2", "space_group": "I4/mmm", "share_of_atoms": 0.156, "formation_energy_eV_per_atom": -0.615, "structure_is_from": "the Materials Project"}, {"formula": "LaNiSi2", "space_group": "Cmcm", "share_of_atoms": 0.125, "formation_energy_eV_per_atom": -0.832, "structure_is_from": "the Materials Project"}], "energy_above_that_mixture_meV_per_atom": 1}, "notes_on_the_results": {"notes": ["The relaxed crystal is itself among the listed phases, one from OQMD.", "No lower state came from starting with parallel or opposed spins."]}, "run_times": {"relaxation_and_ground_state": ["The learned potential PET-OMat, first guess at the structure, which DFT may not use (8 atoms): 8 s on 4 vCPUs (AMD EPYC).", "r²SCAN single point, 7 runs (8 atoms): from 11 s (64 k-points, spin-polarised) to 31 s (576 k-points) on 4 vCPUs (Intel Xeon), summing to 2.3 min.", "r²SCAN single point, 4 runs (16 atoms, spin-polarised, light settings): from 14 s to 26 s (both of those: 144 k-points) on 16 vCPUs (AMD EPYC), summing to 82 s.", "r²SCAN relaxation (8 atoms, 270 k-points, 5 steps): 13 s on 16 vCPUs (AMD EPYC).", "r²SCAN single point with band energies (8 atoms, 320 k-points, bands at 258 k-points): 8 s on 16 vCPUs (AMD EPYC).", "Together these used 37 vCPU-minutes."]}}